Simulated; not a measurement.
{"formula": "K2S2O7", "space_group": "C2/c", "property": "band gap under pressure", "method": {"name": "r²SCAN, from cells of slightly less and more volume with the shape and atoms relaxed, at 0 K", "program": "dft", "known_error": "In our tests of r²SCAN on nine mostly stiff crystals without moments, the gap's dE/d ln V was on average 1.0 eV from the measured one and its dE/dP 7 meV per GPa, though a soft crystal's error per GPa can be many times that."}, "notes": ["The remaining notes are on the crystal's structure and ground state.", "The gap in r²SCAN is typically 20 to 30% too narrow, by our tests."], "structure": {"cell": {"a": 12.314, "b": 7.306, "c": 7.285, "beta": 93.42}, "sites": [["K", "8f", 0.147, 0.148, 0.3564], ["S", "8f", 0.1026, 0.3189, 0.8604], ["O", "4e", 0, 0.5757, 0.25], ["O", "8f", 0.057, 0.2113, 0.0046], ["O", "8f", 0.1523, 0.2054, 0.7246], ["O", "8f", 0.1682, 0.473, 0.9229]], "relaxed_in": "r²SCAN", "starting_structure": "a measured one from the Crystallography Open Database"}, "values": {"gap_slope_with_pressure_meV_per_GPa": 128, "gap_slope_with_log_volume_eV": -3.26, "least_direct_gap_slope_with_log_volume_eV": -3.47, "hydrostatic_bulk_modulus_GPa": 25.5}, "ground_state": {"method": "r²SCAN", "program": "dft", "energy_above_hull_meV_per_atom": 0, "band_gap_eV": 6.28, "magnetic_order": "none"}, "notes_on_the_results": {"notes": ["With 2% less and more volume (steps of 0.02 in ln V), and the shape and atoms relaxed, the pressure changes by +0.57 and −0.46 GPa, which is a bulk modulus of 25.5 GPa. Each 1% of volume changes a by 0.41%, b by 0.33% and c by 0.23%, and the angles too.", "The r²SCAN gap changes by +67 meV when squeezed and by −63 meV when stretched, so dE/d ln V is −3.26 eV and dE/dP is 127.6 meV per GPa.", "The least direct gap changes by +72 meV when squeezed and by −67 meV when stretched, so its dE/d ln V is −3.47 eV and its dE/dP is 136.1 meV per GPa."]}, "run_times": {"this_property": ["r²SCAN relaxation in a fixed cell, 9 runs (22 atoms, 135 k-points): from 14 s (2 steps) to 36 s (7 steps) on 16 vCPUs (AMD EPYC), summing to 3.7 min.", "r²SCAN single point with band energies, 3 runs (22 atoms, bands at 44 k-points): from 9 s to 11 s (both of those: 36 k-points) on 16 vCPUs (AMD EPYC), summing to 30 s.", "Together these used 67 vCPU-minutes."]}}